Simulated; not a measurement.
{"formula": "Sr5As2P6", "space_group": "C2/m", "property": "orbital make-up of the electronic states", "method": {"name": "r²SCAN+rVV10, with Löwdin's projections of the states", "program": "our DFT code", "known_error": "In our tests on 61 crystals, our DFT code and VASP agreed within 0.05 eV on a centre and 1 point on a share nine times in ten, but another choice of orbitals often changes a share by 10 to 60% of itself, and typically moves a centre by 0.1 eV, or by 0.3 for an early metal's d and 0.7 for a metal's p."}, "notes": ["Our DFT code projects the states on free atoms' orbitals, made orthogonal by Löwdin's method, and our own script averages over energy, so counts and shares are approximate.", "A shell's centre is the mean energy of the middle 80% of its filled states, over all its element's atoms, and its marks are the means around their 10% and 90% points. Its count includes its share of the bonds, so a formally empty shell has one too.", "Energies are from the valence-band top, and states are counted down to −17 eV. A shell may have gaps between its marks, so its centre is a mean and needn't be a level. Weight in a distant band can pull a mark far out, and the centre too.", "The shares of the highest filled and the lowest empty state are means over any states that are degenerate with them. Those within 0.3 eV can differ, since a flatter band nearby can outweigh that state.", "The rest of the states lies in shells that aren't named, such as most elements' outer s, or in no orbital, as between the atoms. At the lowest empty state it is so large that the named shells are a poor description. Most metals' empty p shells aren't projected on, so their neighbours' counts and shares take in part of that weight.", "The empty d shell of Sr is projected on for the shares, and not for the counts.", "The d shell of Sr is wide enough to take in part of the neighbours' states, so its weight in the filled states can be too high.", "The remaining notes are on the crystal's structure and ground state.", "The gap in r²SCAN+rVV10 is typically 20 to 30% too narrow, by our tests."], "structure": {"cell": {"a": 7.299, "b": 12.474, "c": 7.862, "beta": 107.91}, "sites": [["Sr", "2a", 0, 0, 0], ["Sr", "4g", 0, 0.3209, 0], ["Sr", "4h", 0, 0.1686, 0.5], ["As", "4i", 0.2811, 0, 0.7417], ["P", "4i", 0.4426, 0, 0.3401], ["P", "8j", 0.225, 0.3533, 0.7351]], "relaxed_in": "r²SCAN+rVV10", "starting_structure": "a calculated one, made by putting other elements into a structure from the Materials Project or the Crystallography Open Database and relaxing it with the learned potential PET-OMat"}, "values": {"filled_shells": {"As 4s": {"electrons_per_atom": 1.7, "centre_eV": -9.5, "lower_mark_eV": -11.6, "upper_mark_eV": -5.5}, "As 4p": {"electrons_per_atom": 4.4, "centre_eV": -1.38, "lower_mark_eV": -4.4, "upper_mark_eV": -0.3}, "P 3p": {"electrons_per_atom": 4.0, "centre_eV": -2.49, "lower_mark_eV": -7.6, "upper_mark_eV": -0.6}}, "shares_within_0.3_eV_of_the_valence_band_top_percent": {"P 3p": 41, "As 4p": 40, "Sr 4d": 16, "the rest": 3}, "shares_within_0.3_eV_of_the_conduction_band_bottom_percent": {"Sr 4d": 50, "P 3p": 21, "As 4p": 6, "As 4s": 1, "the rest": 22}, "shares_of_the_highest_filled_state_percent": {"P 3p": 56, "As 4p": 31, "Sr 4d": 11, "the rest": 2}, "shares_of_the_lowest_empty_state_percent": {"Sr 4d": 33, "P 3p": 20, "As 4p": 4, "As 4s": 2, "the rest": 41}}, "ground_state": {"method": "r²SCAN+rVV10", "program": "our DFT code", "energy_above_hull_meV_per_atom": 12, "magnetic_order": "none"}, "run_times": {"this_property": ["Our DFT code, r²SCAN+rVV10 single point with density of states, 2 runs (13 atoms, 4×4×4 k-mesh, 648-point k-mesh for the density of states): 32 to 40 s each on 16 vCPUs (AMD EPYC).", "Of these, the runs added for the analysis of the shells (methods run: r²SCAN+rVV10) used 11 vCPU-minutes.", "Of these, the runs added for the analysis of the band edges (methods run: r²SCAN+rVV10) used 8.5 vCPU-minutes.", "A calculation may also rest on runs that weren't added for it."]}}